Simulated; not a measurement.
{"material": "amorphous Mo₆₂B₂₈Si₁₀", "nominal_atomic_percent": {"B": 28.0, "Mo": 62.0, "Si": 10.0}, "how_its_cells_were_made": "The learned potential PET-MAD-S 1.6 cooled 6 melts of about 100 atoms (starting temperature 3600 to 3900 K) at 99 to 110 K/ps, with its pressure corrected to DFT's, to 45% of their starting temperature, and then to 300 K in a few ps. VASP, in r²SCAN at one k-point, without spin, then relaxed each glass's atoms and volume at 0 K. So fast a quench leaves more disorder than a real glass has, and the composition may really crystallise or unmix.", "cell": "Number 1 of 6. One cell's values scatter about the glass's.", "atoms_in_the_cell": {"B": 28, "Mo": 62, "Si": 10}, "structure": {"method": "A learned potential's quench, relaxed in r²SCAN by VASP.", "cubic_cell_side_angstrom": 10.87, "positions_angstrom": {"B": [[9.62, 1.23, 6.77], [1.34, 9.95, 10.8], [4.88, 3.2, 8.78], [9.44, 4.64, 1.75], [8.14, 0.68, 7.68], [10.66, 4.26, 4.65], [2.86, 7.12, 8.44], [3.33, 3.06, 9.66], [4.48, 10.37, 7.55], [4.97, 3.12, 7.05], [9.07, 0.65, 0.48], [9.66, 3.38, 8.82], [5.67, 6.38, 1.03], [5.67, 1.15, 3.33], [7.17, 6.52, 4.94], [8.57, 4.9, 0.05], [0.9, 4.9, 7.95], [3.06, 9.49, 0.19], [9.44, 9.9, 4.68], [6.94, 5.14, 3.85], [2.0, 2.12, 5.98], [6.04, 2.26, 5.96], [0.27, 7.86, 2.09], [6.13, 10.55, 0.79], [6.49, 8.29, 9.19], [7.93, 10.32, 1.32], [0.64, 3.46, 0.59], [8.68, 3.11, 2.52]], "Mo": [[4.09, 0.38, 1.94], [7.11, 1.59, 1.46], [2.38, 5.28, 9.66], [9.71, 1.2, 9.12], [10.55, 5.27, 10.08], [9.99, 9.52, 0.58], [7.16, 4.58, 1.62], [1.53, 7.72, 0.15], [2.31, 6.95, 3.25], [4.73, 5.19, 3.04], [0.58, 8.67, 4.31], [10.26, 6.14, 3.47], [9.41, 9.83, 6.99], [5.11, 1.72, 10.52], [8.91, 8.01, 9.15], [9.44, 5.41, 7.83], [5.21, 0.01, 5.38], [3.41, 1.45, 7.84], [1.04, 2.92, 9.4], [7.37, 3.32, 9.63], [0.82, 5.88, 5.83], [8.14, 2.86, 7.04], [0.66, 7.19, 8.22], [7.79, 0.6, 5.42], [6.92, 2.95, 3.95], [9.36, 2.84, 0.36], [5.15, 7.51, 4.76], [0.85, 0.69, 7.66], [6.01, 1.3, 7.97], [6.35, 9.94, 3.0], [4.61, 5.54, 8.09], [4.96, 10.05, 9.83], [9.48, 7.58, 5.71], [5.7, 4.65, 5.66], [4.1, 2.3, 4.62], [0.1, 3.09, 2.73], [2.73, 7.94, 6.08], [7.69, 10.49, 9.8], [2.74, 3.22, 1.05], [4.98, 4.47, 10.76], [7.16, 7.2, 7.06], [9.17, 0.77, 2.86], [7.04, 6.12, 9.89], [2.54, 9.41, 8.69], [1.96, 3.96, 4.22], [4.72, 8.12, 7.58], [0.9, 5.47, 1.55], [9.27, 6.81, 0.95], [8.69, 4.96, 5.44], [0.01, 3.21, 6.68], [2.6, 0.84, 10.28], [1.67, 9.77, 2.18], [6.75, 9.74, 7.47], [4.36, 8.28, 1.72], [6.96, 7.04, 2.78], [0.5, 1.09, 0.93], [9.04, 8.74, 2.88], [2.6, 10.83, 5.5], [6.98, 8.41, 0.54], [4.42, 7.36, 10.15], [0.12, 0.68, 4.99], [2.82, 3.92, 7.11]], "Si": [[9.32, 2.6, 4.65], [3.59, 9.24, 3.87], [0.06, 9.53, 9.14], [6.98, 4.88, 7.75], [5.03, 2.85, 2.13], [0.89, 9.3, 6.74], [7.38, 8.88, 5.02], [2.02, 1.4, 3.18], [3.42, 5.69, 5.29], [3.32, 5.97, 1.1]]}}, "density": {"method": "The volume that VASP's r²SCAN gave after the learned potential's quench.", "known_error": "Against 31 measured amorphous metals it was 3% high on average, and its root-mean-square error in a change was 9%.", "g_per_cm3": 8.45}, "resistivity": {"method": "Calculated by the Kubo–Greenwood formula, in r²SCAN without spin, by our plane-wave PAW DFT code, at 500 eV on a shifted 3×3×3 mesh. The formula's delta function is broadened to a half-width of 0.1 eV at 1/e of its height. The conductivity is averaged over the axes. The structure is VASP's relaxed one, with no thermal motion, so the temperature enters only by the Fermi function. Spin–orbit coupling, localisation beyond the cell, and a real sample's impurities, voids and surfaces are left out.", "known_error": "It narrowly missed our bar on 93 measured amorphous metals with under 40% of Mn, Fe and Co. It was about 10% low on average, and the root-mean-square error of the logarithm was 26% (32% among films), against 53% for one constant. By a split made afterwards, the 71 that are based on transition metals give 21% against 28%, with 83% of clearly different pairs in the right order, where our bar is 85%. All ten that measure over 300 µΩ cm came out at 0.4 to 0.7 of that. Only one of the 93 held nitrogen, and none was a boride or phosphide of an early transition metal.", "cautions": ["Some of these results are doubtful; see the notes after them."], "at_300_k_microohm_cm": 167.0, "at_other_broadenings_microohm_cm": {"0.05 eV": 189.0, "0.2 eV": 154.0, "0.4 eV": 145.0}, "notes_on_the_results": {"cautions": ["In this cell, the program found no broadening at which the conductivity is level at 300 K.", "Among the checked alloys that were calculated at 100 to 200 µΩ cm, one constant did as well as this method (22%), so a small difference from another such alloy may not be real."]}}, "density_of_states": {"method": "Our sums over the same levels, in r²SCAN without spin, by our plane-wave PAW DFT code, each broadened by exp(−x²/s²) with s = 0.15 eV, and counting both spins.", "known_error": "It wasn't checked against measurements. A measured Sommerfeld coefficient is larger than the bare one, by the electrons' coupling to vibrations and spins.", "at_the_fermi_level_per_ev_and_atom": 0.5}, "run_times": ["r²SCAN ground state and Kubo–Greenwood sums in our DFT code (100 atoms): 125 s on 16 vCPUs (AMD EPYC)."]}